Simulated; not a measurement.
{"formula": "Sc2Bi", "space_group": "I4/mmm", "property": "relaxed structure and formation energy", "method": {"name": "r²SCAN", "program": "dft", "known_error": "On compounds other than oxides and halides in our tests, it missed measured formation enthalpies by 0.06 eV per atom and volumes by 1.6% on average. Its competing phases and elements may have used any of our builds. Put on one zero, their energies agreed within 0.13 meV per atom in nine of ten, but about one magnetic run in fifty ended in another state."}, "notes": ["A learned potential took the relaxation's first steps, and DFT finished it. No distortion of lower symmetry was looked for, except any that an order of spins or orbitals brings, so the crystal may be unstable against one.", "The values with spin–orbit coupling rest on a further run, with no atom moved and the spins started along c. All the others leave it out. In our tests on four compounds of Pb, formation energies lay 0.12 eV per atom below measured enthalpies on average without the coupling, and 0.03 below with it.", "The hull is built from a list of measured and predicted phases of these elements, in the same method. Most of those were relaxed by a learned potential and then loosely by DFT, which in a few left the potential's cell as it was.", "In our tests the cohesive energies of 22 transition metals missed by 0.4 eV per atom on average, and a compound carries its elements' errors in proportion.", "Without spin–orbit coupling, which lowers free atoms of Tl, Pb, Bi and Po, the cohesive energy is too high.", "The states at the Fermi level are averaged over about 0.1 eV.", "A label such as Sc1 counts that element's sites, in the structure's order.", "The formation energy is relative to hcp Sc (ferromagnetic in r²SCAN, unlike the real metal; the moments lower that metal by about 40 meV per Sc atom) and rhombohedral Bi.", "r²SCAN can give a metal moments that are too large, or that the real one lacks, and can choose the wrong order."], "values": {"formation_energy_eV_per_atom": -0.631, "energy_above_hull_meV_per_atom": 29, "cohesive_energy_eV_per_atom": 4.08, "band_gap_eV": 0.0, "states_at_fermi_level_per_eV_per_atom": 0.7, "unenhanced_sommerfeld_coefficient_mJ_per_K2_per_mol_of_atoms": 1.66, "density_g_per_cm3": 6.66, "volume_Å3_per_atom": 24.85, "magnetic_order": "ferromagnetic", "kind_of_order_is_decided_in_this_method": true, "net_moment_μB_per_formula_unit": 1.66, "formation_energy_with_spin_orbit_eV_per_atom": -0.598, "band_gap_with_spin_orbit_eV": 0.0, "states_at_fermi_level_with_spin_orbit_per_eV_per_atom": 0.7, "dimensions_of_bonding": 3, "is_polar": false, "nearest_neighbours_Å": {"Sc–Bi": 3.0, "Sc–Sc": 3.06}, "neighbours": {"Sc1": "8 Sc (4 at 3.06 and 4 at 3.46 Å) and 4 Bi at 3.11 Å [cuboctahedron]", "Sc2": "5 Bi (1 at 3.00 and 4 at 3.10 Å) and 4 Sc at 3.46 Å", "Bi": "9 Sc (1 at 3.00, 4 at 3.10 and 4 at 3.11 Å)"}, "lowest_mixture_of_other_formulas": [{"formula": "Sc5Bi3", "space_group": "Pnma", "share_of_atoms": 0.889, "formation_energy_eV_per_atom": -0.711, "structure_is_from": "the Materials Project"}, {"formula": "Sc", "share_of_atoms": 0.111}], "energy_above_that_mixture_meV_per_atom": 1}, "structure": {"cell": {"a": 4.334, "c": 15.874}, "sites": [["Sc", "4c", 0, 0.5, 0], ["Sc", "4e", 0, 0, 0.1703], ["Bi", "4e", 0, 0, 0.3593]], "relaxed_in": "r²SCAN", "before_relaxation": {"source": "a calculated one from the Open Quantum Materials Database", "space_group": "I4/mmm", "cell": {"a": 4.274, "c": 16.045}, "sites": [["Sc", "4c", 0, 0.5, 0], ["Sc", "4e", 0, 0, 0.1732], ["Bi", "4e", 0, 0, 0.3601]]}}, "notes_on_the_results": {"notes": ["The crystal lies 29 meV per atom above another structure of this formula, one built by analogy with a form of Sc₂Sb, in space group P4/nmm. That structure has a formation energy of −0.660 eV per atom and 24.5 Å³ per atom, and is listed with 6 atoms in its primitive cell. On its own mesh of k-points, that structure's gap is zero in r²SCAN (a full calculation may find another magnetic order, and a gap that differs by about 1 eV)."]}, "run_times": {"relaxation_and_ground_state": ["The learned potential PET-MAD, first guess at the structure, which DFT may not use (6 atoms): 10 s on 4 vCPUs (AMD EPYC).", "r²SCAN single point, 11 runs: from 6 s (6 atoms, 400 k-points, light settings) to 50 s (12 atoms, 196 k-points, spin-polarised, light settings) on 4 vCPUs, summing to 3.2 min.", "r²SCAN single point, 7 runs (spin-polarised): from 17 s (12 atoms, 288 k-points) to 33 s (12 atoms, 288 k-points, light settings) on 16 vCPUs, summing to 2.9 min.", "r²SCAN relaxation, 3 runs (spin-polarised): from 8 s (6 atoms, 243 k-points, 4 steps) to 74 s (24 atoms, 144 k-points, 4 steps) on 16 vCPUs (AMD EPYC), summing to 93 s.", "r²SCAN single point (6 atoms, 400 k-points, spin-polarised, light settings): 86 s on 4 vCPUs (AMD EPYC).", "r²SCAN single point with band energies (6 atoms, 576 k-points, bands at 172 k-points, spin-polarised): 7 s on 16 vCPUs (AMD EPYC).", "r²SCAN single point with density of states (6 atoms, 147 k-points, 1,176-point k-mesh for the density of states, spin-polarised): 20 s on 4 vCPUs (Intel Xeon).", "r²SCAN+SOC single point with density of states (6 atoms, 147 k-points, 1,176-point k-mesh for the density of states): 22 s on 16 vCPUs (Intel Xeon).", "Together these used 99 vCPU-minutes."]}}